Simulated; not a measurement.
{"material": "amorphous SiO₂/largely crystalline HfO₂ with an oxide layer of 50% In and 50% Nb", "family": "dipole layers between amorphous silica and largely crystalline hafnia", "design": {"dopant": "Nb", "codopant": "In", "share": 50}, "added_cations_1e14_per_cm2": {"In": 3.63, "Nb": 3.63}, "method": "Learned potentials made this structure. NEP89 quenched the two films, and PET-MAD relaxed them, and then, with every mass set to 25 u, melted the middle of the stack at 5000 K, held it at 3200 K for 4.5 ps, cooled it to 1400 K in 9 ps and then to 100 K, and relaxed it. r²SCAN at 500 eV (PAW, Γ point, dipole correction) then relaxed it for up to 12 steps, towards 0.12 eV/Å. Atoms tagged 0 stayed where the potentials put them, and those tagged 2 moved as one body. The undoped stacks' and crystalline oxides' values were calculated beforehand in the DFT code, with the same PAW files. A threshold shift is the vacuum step of a blank, which is the same stack with a layer of HfO₂, less this stack's.", "check_against_measurements": "This method missed its check: for six elements, differences between mean shifts were 0.32 V off, where 0.25 was allowed and predicting no change gives 0.44. That supports a large change's direction, and not its size. The other quantities are unchecked. No measured shift was compared for In. No measured shift was compared for Nb.", "limits": "There is no silicon channel, gate metal or fixed charge, and the layer was put at the interface by hand. The potentials have no explicit long-range electrostatics. PET-MAD's energies favour large dipoles more than r²SCAN's do, so it probably exaggerates differences between layers. The slab's free faces can set its gap. The melt's height is fixed by an assumed volume for each oxide, which the added thickness mostly repeats.", "note": "This is one small glass. Its step scatters from glass to glass by 0.6 to 1.2 V, depending on the layer, so only the mean of many is a prediction. A state's shares are as the DFT code divides it among the atoms, and another division would give other shares.", "zero_of_the_shifts": "The blank only adds HfO₂ to HfO₂, which should shift nothing, yet its vacuum step lies 0.26 ± 0.05 V from that of the stack with no layer, for an unknown cause. So the zero of these shifts is unsure by about that much, and those from the blank were mostly more negative than the measured ones. This layer's mean shift is negative from the blank and positive from the stack with no layer, so the calculation doesn't show which way it moves a threshold.", "threshold_shift_of_all_cells_V": {"mean": -0.036, "standard_error": 0.068, "cells": 126, "mean_from_the_stack_with_no_layer": 0.229}, "r2SCAN": {"vacuum_step_hafnia_less_silica_eV": -2.633, "slab_gap_eV": 2.748, "highest_filled_state_shares": {"O": 0.95, "Si": 0.04, "Hf": 0.0, "In": 0.01, "Nb": 0.0}, "lowest_empty_state_shares": {"O": 0.36, "Si": 0.0, "Hf": 0.1, "In": 0.01, "Nb": 0.53}, "threshold_shift_V": 1.237, "largest_force_left_eV_per_angstrom": 0.098, "dopants": {"In": {"effective_coordination_number": 4.39, "oxygen_bond_angstrom": 2.092, "share_of_its_oxygens_on_Si": 0.41, "share_of_its_oxygens_on_Hf": 0.53}, "Nb": {"effective_coordination_number": 4.46, "oxygen_bond_angstrom": 1.917, "share_of_its_oxygens_on_Si": 0.05, "share_of_its_oxygens_on_Hf": 0.85}}, "Si_O_Si_bridges": 41, "oxygens_on_one_Si": 14, "O_O_bonds": 0}, "structure_from_the_learned_potentials": {"cell_angstrom": [10.5, 10.5, 29.0], "elements": "O O Si O Si O O O O O Si Si O O O O O O O Si O O Si O O O O O Si O O O O Si O Si O Si O O Si O O O Si O O O Si O Si Si Si Si Si O O O O O O O O O Si Si Si Si O Si O Si O O O Hf O O O O O O O Hf Hf O O O O O Hf Hf O O O O O O Hf Hf O O Hf O Hf O O Hf Hf O Hf Hf O O Hf O Hf O O Hf O O O O O O Hf O Hf O O Hf O O O Hf O Hf Hf O O Hf Hf O O O In Nb O In O O O Nb O O O Nb In O O In Nb O O O O O", "tags": "111011001000011111000100110010101011101010011011010000000011000001111111212212121112222111212211112111111221122112221222212122221122111211222112111111111111111111111111", "positions_angstrom": [[4.162, 3.209, 10.798], [10.183, 4.546, 9.251], [1.302, 0.768, 9.065], [2.556, 7.418, 8.484], [2.537, 3.259, 10.55], [1.606, 1.322, 14.033], [2.048, 0.667, 7.658], [3.734, 3.728, 5.724], [1.342, 9.709, 9.542], [0.396, 8.59, 7.44], [4.088, 7.032, 8.134], [5.14, 9.681, 6.605], [4.251, 5.845, 7.047], [4.155, 5.627, 16.234], [5.173, 0.744, 11.147], [5.333, 6.141, 18.459], [0.521, 7.383, 9.987], [0.379, 5.509, 11.676], [7.866, 5.01, 7.335], [4.957, 4.532, 6.408], [5.914, 10.472, 7.807], [8.377, 10.372, 8.702], [1.022, 4.642, 8.298], [4.654, 8.32, 7.344], [6.544, 2.886, 11.988], [6.467, 9.141, 10.074], [7.579, 8.41, 7.636], [7.849, 2.363, 8.074], [6.298, 9.361, 14.243], [9.134, 9.117, 5.563], [1.792, 3.384, 11.989], [1.551, 3.405, 7.386], [7.058, 4.151, 9.709], [1.189, 8.236, 8.788], [6.249, 9.358, 12.646], [9.638, 5.032, 10.73], [4.187, 8.725, 11.192], [7.139, 3.821, 8.154], [2.707, 6.625, 11.359], [9.204, 5.132, 5.192], [1.117, 6.919, 11.446], [6.347, 9.361, 5.53], [3.873, 10.435, 5.932], [2.2, 4.485, 9.484], [5.495, 9.668, 11.259], [7.524, 7.031, 5.449], [5.238, 6.368, 12.072], [10.337, 1.461, 8.888], [2.306, 0.413, 6.074], [2.135, 1.778, 10.0], [7.704, 5.474, 5.786], [7.001, 9.549, 8.63], [0.225, 5.644, 5.58], [2.143, 3.384, 5.844], [7.676, 8.526, 6.01], [5.615, 3.677, 7.625], [6.231, 4.824, 5.38], [2.024, 1.841, 5.34], [4.756, 6.696, 9.559], [8.267, 1.477, 10.573], [0.423, 7.21, 5.124], [0.58, 5.734, 7.173], [1.295, 9.807, 5.408], [1.266, 4.502, 5.015], [0.193, 8.676, 5.848], [4.215, 7.089, 11.078], [8.137, 2.482, 11.791], [8.731, 1.384, 9.026], [9.124, 3.72, 11.575], [5.031, 2.241, 11.778], [0.83, 7.885, 12.701], [2.721, 4.909, 16.188], [9.145, 6.911, 22.15], [9.289, 2.328, 18.439], [7.396, 9.664, 23.924], [5.648, 8.375, 23.544], [4.399, 8.179, 20.243], [2.15, 4.391, 21.961], [0.455, 2.494, 16.001], [3.899, 1.981, 23.983], [7.88, 9.259, 14.669], [3.203, 1.059, 16.474], [0.192, 10.241, 20.358], [9.152, 3.133, 23.548], [0.397, 0.547, 22.45], [5.653, 4.383, 21.964], [0.401, 1.981, 23.977], [7.5, 8.91, 20.008], [4.464, 8.331, 17.684], [2.34, 3.889, 17.471], [9.146, 8.376, 23.543], [5.655, 6.953, 16.494], [3.893, 9.666, 23.918], [7.397, 7.224, 23.971], [1.625, 6.122, 16.072], [9.796, 8.618, 18.268], [3.876, 5.583, 20.387], [2.004, 8.393, 18.703], [7.397, 5.792, 22.444], [4.138, 1.676, 18.271], [6.053, 0.772, 18.671], [7.208, 3.602, 18.988], [5.774, 9.281, 19.094], [7.324, 5.869, 16.115], [9.371, 8.463, 20.19], [3.894, 7.226, 23.97], [3.897, 4.421, 23.916], [2.45, 4.138, 19.71], [1.141, 3.286, 13.819], [0.393, 9.667, 23.915], [3.896, 5.794, 22.444], [8.303, 0.861, 14.835], [5.447, 2.514, 16.856], [7.401, 1.979, 23.985], [3.898, 0.547, 22.456], [0.399, 4.422, 23.912], [9.092, 4.556, 19.501], [5.651, 9.634, 21.966], [2.148, 6.914, 22.146], [5.652, 3.13, 23.551], [2.15, 1.662, 22.162], [10.024, 10.372, 15.312], [5.647, 6.908, 22.154], [2.123, 1.994, 19.06], [2.145, 9.637, 21.96], [9.15, 4.386, 21.961], [2.15, 3.133, 23.546], [5.65, 1.658, 22.169], [1.779, 10.261, 19.245], [7.465, 4.843, 13.573], [9.148, 1.662, 22.164], [7.399, 0.545, 22.457], [10.013, 6.47, 19.858], [6.939, 8.401, 17.454], [7.491, 5.677, 20.374], [2.146, 8.378, 23.54], [1.966, 9.173, 15.35], [5.773, 4.779, 19.81], [0.396, 5.796, 22.439], [7.402, 4.42, 23.919], [9.141, 9.637, 21.964], [7.322, 2.07, 17.641], [8.676, 8.922, 16.628], [0.398, 7.226, 23.966], [0.839, 0.538, 17.6], [4.364, 3.253, 19.48], [4.568, 1.872, 15.082], [0.536, 2.57, 17.837], [7.937, 2.788, 15.714], [0.918, 7.507, 14.638], [0.476, 3.765, 19.731], [4.285, 2.233, 13.189], [5.43, 8.237, 14.958], [3.559, 7.206, 18.984], [8.528, 6.174, 10.809], [2.659, 3.958, 14.867], [9.709, 4.795, 17.617], [8.341, 4.634, 15.079], [6.767, 5.332, 11.335], [10.121, 4.54, 14.424], [2.028, 5.921, 18.88], [0.318, 6.636, 17.755], [1.381, 0.366, 15.608], [6.161, 0.466, 14.706], [3.809, 0.104, 19.545], [8.671, 1.753, 13.139], [9.827, 7.412, 15.934], [8.094, 0.396, 16.877]]}, "structure_after_r2SCAN": {"cell_angstrom": [10.5, 10.5, 29.0], "elements": "O O Si O Si O O O O O Si Si O O O O O O O Si O O Si O O O O O Si O O O O Si O Si O Si O O Si O O O Si O O O Si O Si Si Si Si Si O O O O O O O O O Si Si Si Si O Si O Si O O O Hf O O O O O O O Hf Hf O O O O O Hf Hf O O O O O O Hf Hf O O Hf O Hf O O Hf Hf O Hf Hf O O Hf O Hf O O Hf O O O O O O Hf O Hf O O Hf O O O Hf O Hf Hf O O Hf Hf O O O In Nb O In O O O Nb O O O Nb In O O In Nb O O O O O", "tags": "111011001000011111000100110010101011101010011011010000000011000001111111212212121112222111212211112111111221122112221222212122221122111211222112111111111111111111111111", "positions_angstrom": [[4.193, 3.279, 10.716], [10.204, 4.555, 9.273], [1.31, 0.773, 9.065], [2.556, 7.418, 8.484], [2.57, 3.306, 10.484], [1.437, 1.577, 13.951], [2.048, 0.667, 7.658], [3.734, 3.728, 5.724], [1.351, 9.712, 9.549], [0.396, 8.59, 7.44], [4.088, 7.032, 8.134], [5.14, 9.681, 6.605], [4.251, 5.845, 7.047], [4.168, 5.837, 16.065], [5.142, 0.809, 10.958], [5.301, 6.386, 18.326], [0.503, 7.378, 9.97], [0.366, 5.567, 11.712], [7.866, 5.01, 7.335], [4.957, 4.532, 6.408], [5.914, 10.472, 7.807], [8.371, 10.374, 8.729], [1.022, 4.642, 8.298], [4.654, 8.32, 7.344], [6.535, 2.878, 11.974], [6.457, 9.131, 10.071], [7.579, 8.41, 7.636], [7.849, 2.363, 8.074], [6.286, 9.642, 14.206], [9.134, 9.117, 5.563], [1.847, 3.499, 11.922], [1.551, 3.405, 7.386], [7.061, 4.16, 9.713], [1.189, 8.236, 8.788], [6.24, 9.624, 12.613], [9.64, 5.103, 10.715], [4.181, 8.788, 11.204], [7.139, 3.821, 8.154], [2.697, 6.684, 11.373], [9.204, 5.132, 5.192], [1.108, 6.977, 11.436], [6.347, 9.361, 5.53], [3.873, 10.435, 5.932], [2.226, 4.543, 9.445], [5.477, 9.751, 11.201], [7.524, 7.031, 5.449], [5.239, 6.449, 12.078], [10.344, 1.456, 8.879], [2.306, 0.413, 6.074], [2.136, 1.816, 9.985], [7.704, 5.474, 5.786], [7.001, 9.549, 8.63], [0.225, 5.644, 5.58], [2.143, 3.384, 5.844], [7.676, 8.526, 6.01], [5.615, 3.677, 7.625], [6.231, 4.824, 5.38], [2.024, 1.841, 5.34], [4.751, 6.727, 9.575], [8.3, 1.519, 10.57], [0.423, 7.21, 5.124], [0.58, 5.734, 7.173], [1.295, 9.807, 5.408], [1.266, 4.502, 5.015], [0.193, 8.676, 5.848], [4.204, 7.154, 11.085], [8.135, 2.552, 11.754], [8.74, 1.387, 9.021], [9.12, 3.801, 11.564], [5.029, 2.268, 11.675], [0.8, 8.002, 12.635], [2.727, 5.122, 16.076], [9.111, 7.294, 22.084], [9.28, 2.644, 18.379], [7.361, 10.047, 23.857], [5.614, 8.758, 23.478], [4.461, 8.485, 20.122], [2.115, 4.774, 21.894], [0.417, 2.806, 15.97], [3.865, 2.364, 23.916], [7.862, 9.514, 14.655], [3.172, 1.361, 16.36], [0.171, 10.577, 20.298], [9.117, 3.515, 23.482], [0.362, 0.93, 22.383], [5.619, 4.766, 21.897], [0.367, 2.364, 23.911], [7.482, 9.277, 19.925], [4.427, 8.594, 17.552], [2.386, 4.12, 17.391], [9.112, 8.759, 23.476], [5.634, 7.195, 16.372], [3.858, 10.048, 23.852], [7.362, 7.606, 23.904], [1.629, 6.332, 15.999], [9.777, 8.883, 18.258], [3.865, 5.924, 20.324], [1.993, 8.683, 18.664], [7.363, 6.175, 22.377], [4.098, 2.01, 18.173], [6.006, 1.098, 18.563], [7.206, 3.878, 19.004], [5.781, 9.592, 18.937], [7.316, 6.19, 15.918], [9.344, 8.789, 20.16], [3.86, 7.608, 23.903], [3.863, 4.804, 23.849], [2.442, 4.45, 19.643], [1.07, 3.543, 13.683], [0.358, 10.049, 23.848], [3.861, 6.177, 22.377], [8.301, 1.117, 14.836], [5.424, 2.849, 16.77], [7.367, 2.362, 23.918], [3.863, 0.93, 22.39], [0.364, 4.805, 23.845], [9.09, 4.882, 19.467], [5.617, 10.017, 21.899], [2.114, 7.297, 22.08], [5.617, 3.512, 23.484], [2.116, 2.044, 22.095], [10.002, 10.622, 15.344], [5.612, 7.29, 22.087], [2.118, 2.281, 19.029], [2.11, 10.02, 21.894], [9.115, 4.769, 21.894], [2.116, 3.516, 23.48], [5.616, 2.041, 22.102], [1.775, 10.559, 19.203], [7.389, 4.961, 13.439], [9.114, 2.045, 22.098], [7.364, 0.927, 22.39], [10.096, 6.778, 19.921], [6.916, 8.651, 17.378], [7.46, 6.044, 20.301], [2.112, 8.76, 23.473], [1.963, 9.439, 15.243], [5.762, 5.095, 19.736], [0.362, 6.179, 22.372], [7.367, 4.803, 23.852], [9.107, 10.02, 21.897], [7.306, 2.384, 17.59], [8.687, 9.204, 16.593], [0.363, 7.609, 23.899], [0.85, 0.81, 17.546], [4.352, 3.564, 19.426], [4.577, 2.174, 14.99], [0.536, 2.817, 17.784], [7.908, 3.058, 15.668], [0.942, 7.729, 14.58], [0.477, 4.068, 19.646], [4.239, 2.176, 13.067], [5.388, 8.528, 14.896], [3.568, 7.517, 18.886], [8.531, 6.246, 10.757], [2.624, 4.153, 14.758], [9.602, 5.222, 17.619], [8.278, 4.874, 14.945], [6.743, 5.434, 11.248], [10.062, 4.818, 14.361], [2.067, 6.197, 18.746], [0.339, 6.944, 17.721], [1.382, 0.622, 15.534], [6.17, 0.734, 14.706], [3.8, 0.4, 19.426], [8.724, 1.904, 13.125], [9.896, 7.746, 15.916], [8.077, 0.68, 16.894]]}, "run_times": ["melt and quench of 2 cells with the learned potential PET-MAD, 64 runs (168 atoms): 4,223 to 6,777 s each on 4 vCPUs (AMD EPYC).", "r²SCAN relaxation, 127 runs (168 atoms): 143 to 1,041 s each on 16 vCPUs (AMD EPYC, Intel Xeon).", "HSE06 single point, 4 runs (168 atoms): 606 to 761 s each on 16 vCPUs (AMD EPYC, Intel Xeon)."]}